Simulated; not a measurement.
{"formula": "YMnInSe3", "space_group": "Cmcm", "property": "magnetocrystalline anisotropy and orbital moments", "method": {"name": "r²SCAN with spin–orbit coupling, in the projected form, by second variation", "program": "dft", "known_error": "On insulators with first-row d³ or high-spin d⁵ ions in our tests, it missed the measured anisotropy by up to 0.35 meV per magnetic atom. On eight of those in the DFT code, second variation missed by up to 0.13 meV, which was half of that crystal's measured value, and gave the wrong sign for one with a tiny anisotropy. r²SCAN has no unique form for spins that can tilt. On 60 random magnets with small cells, in the DFT code but with older PAW data and coarser k-meshes, the spin–orbit part in its multicollinear form, which we trust less, differed from the projected form's by a median of 21%, and had the other sign for 6. In the projected form, second variation came within 10% of self-consistent runs for 56 of the 58 of those that had both."}, "notes": ["In the calculated order, spins are opposed in all of the Mn–Mn pairs at 4.11 Å and in none at 5.64 Å. The real crystal's pattern can be another.", "The anisotropy is for 0 K, and includes the dipolar energy. We haven't tested the orbital moments against measurements.", "The remaining notes are on the crystal's structure and ground state.", "Without a U, the gap in r²SCAN+rVV10 of a compound with moments on an open d shell can be several times too narrow.", "r²SCAN+rVV10 can choose the wrong magnetic order, or give one to a crystal that really has none."], "values": {"anisotropy_constant_MJ_per_m3": 0.11, "anisotropy_energy_meV_per_magnetic_atom": 0.11, "easy_axis": "b", "hard_axis": "c", "direction_is_clear_of_the_known_error": false, "orbital_moments_μB": {"spins along b": {"Mn": 0.022}, "spins along a": {"Mn": 0.02}}}, "structure": {"cell": {"a": 4.108, "b": 14.077, "c": 10.986}, "sites": [["Y", "4a", 0, 0, 0], ["Mn", "4c", 0, 0.4548, 0.25], ["In", "4c", 0, 0.7464, 0.25], ["Se", "4c", 0, 0.063, 0.25], ["Se", "8f", 0, 0.3651, 0.0561]], "relaxed_in": "r²SCAN+rVV10", "starting_structure": "a calculated one from the Alexandria database"}, "ground_state": {"method": "r²SCAN+rVV10", "program": "dft", "energy_above_hull_meV_per_atom": 64, "magnetic_order": "antiferromagnetic"}, "notes_on_the_results": {"notes": ["Spin–orbit coupling is added to the collinear state by second variation. In r²SCAN the spin moments within atomic spheres are Mn ±4.10 μB. Without spin–orbit coupling, and on a rough k-mesh, the gap is about 1.6 eV.", "The easiest direction comes out as b. Spins along a cost 0.111 meV per magnetic atom more, and along c, the hardest, 0.296. The barrier between the first two is K = 0.112 MJ/m³, to within about 0.001 from the k-points and their smearing. In our tests on insulators semilocal functionals have missed by as much as this K, so which direction is easiest is in some doubt. The order has less symmetry than the crystal, and this is for the domain whose spins are reversed by the shortest step along [1 −1 0] and kept by that along [110].", "In meV per magnetic atom, the energy along a less that along b is made of +0.064 from spin–orbit coupling in second variation and +0.047 from the dipolar fields between the atoms (without a sample's shape). Half the change in each element's spin–orbit energy is Y +0.003, Mn +0.038, In −0.003, Se +0.026. That splits what two elements cause together equally between them, and would add up to the first part if second order were exact.", "Orbital moments are means over a site's atoms, projected on orthogonalised (Löwdin) atomic orbitals, in second variation, and positive where parallel to the atom's spin.", "The dipolar part is summed over the spin density of the run without spin–orbit coupling. It leaves out each atom's field on itself, taking an atom to be all the points that lie nearest to it. With touching spheres as the atoms, it would be +0.048 meV per magnetic atom, in place of +0.047.", "In its projected form, r²SCAN sees the spin density only along the direction that is being tested, so a tilt of the spins away from that direction has no exchange field.", "The finest k-mesh has 160 points, with a smearing of 0.05 eV. The directions are compared by their free energies at that smearing. The PAW data and the cutoff, of 528 eV, are the defaults of the DFT code."]}, "run_times": {"this_property": ["r²SCAN single point (24 atoms, 20 k-points, spin-polarised): 30 s on 8 vCPUs (Intel Xeon).", "NumPy and SciPy, dipolar sum over the spin density: 20 s on 8 vCPUs (Intel Xeon).", "r²SCAN single point with force-theorem magnetic anisotropy, continued from the converged state, 2 runs (24 atoms, 20 k-points, spin-polarised): 84 s and 5.1 min (160-point k-mesh for the non-self-consistent bands) on 8 vCPUs (Intel Xeon).", "Together these used 59 vCPU-minutes."]}}